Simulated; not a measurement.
{"formula": "Ti4Nb3Al", "space_group": "P4/mmm", "property": "plasma frequency and Fermi velocity", "method": {"name": "r²SCAN", "program": "The DFT code and BoltzTraP2 26.3.1", "known_error": "In our tests on 28 metals, its plasma frequencies missed the measured ones by 13% in the median and were mostly too high, most of all in the magnets Fe and FeSn, at 1.7 and 2.6 times the measured."}, "notes": ["BoltzTraP2 interpolated the bands from 356 irreducible k-points. The sums over the Fermi surface are at 300 K, without spin–orbit coupling. The plasma frequency is Drude's, unscreened. All electrons are taken to have one mean free path λ, which isn't calculated. Correlations that make electrons heavier are left out.", "These are the figures of the magnetic order that is given, and can change much with that order.", "The remaining notes are on the crystal's structure and ground state.", "r²SCAN can give a metal moments that are too large, or that the real one lacks, and can choose the wrong order."], "structure": {"cell": {"a": 4.587, "c": 6.551}, "sites": [["Ti", "4i", 0, 0.5, 0.247], ["Nb", "1a", 0, 0, 0], ["Nb", "1b", 0, 0, 0.5], ["Nb", "1c", 0.5, 0.5, 0], ["Al", "1d", 0.5, 0.5, 0.5]], "relaxed_in": "r²SCAN", "starting_structure": "a calculated one from the Alexandria database"}, "values": {"plasma_frequency_eV": 3.29, "rms_fermi_velocity_1e5_m_per_s": 2.67, "resistivity_times_mean_free_path_1e-16_ohm_m2": 13.4, "lowest_plasma_frequency_eV": 3.26, "highest_plasma_frequency_eV": 3.37, "resistivity_times_mean_free_path_along_best_axis_1e-16_ohm_m2": 12.3, "resistivity_times_mean_free_path_along_worst_axis_1e-16_ohm_m2": 14.0}, "ground_state": {"method": "r²SCAN", "program": "dft", "energy_above_hull_meV_per_atom": 58, "magnetic_order": "antiferromagnetic"}, "notes_on_the_results": {"notes": ["The plasma frequency is 3.26 eV in the ab plane and 3.37 along c, with a root mean square of 3.29. On their own k-mesh, these sums have 1.00 states per eV and atom at the Fermi level.", "The resistivity times λ is 14.0 × 10⁻¹⁶ Ω m² in the ab plane and 12.3 along c, with a harmonic mean of 13.4."]}, "run_times": {"this_property": ["r²SCAN single point with band energies, 5 runs (8 atoms, 640 k-points, spin-polarised): from 18 s (bands at 60 k-points) to 33 s (bands at 144 k-points) on 16 vCPUs (AMD EPYC), summing to 2.2 min.", "BoltzTraP2, band interpolation and Boltzmann transport, 3 runs (8 atoms, 16 bands): from 4 s (60 irreducible k-points) to 8 s (356 irreducible k-points) on 4 vCPUs (AMD EPYC), summing to 18 s.", "Together these used 37 vCPU-minutes."]}}